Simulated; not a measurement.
{"formula": "SrLaAuTe2S", "space_group": "Cmcm", "property": "lattice thermal conductivity", "of": {"temperature_K": 300}, "method": {"name": "harmonic phonons by finite displacements in r²SCAN+rVV10", "program": "Our DFT code for the forces and phonopy 4.13 for the interpolation, with our own scripts for the force constants and sums", "known_error": "In our tests of r²SCAN, 11 of 136 crystals with a measured structure had an imaginary mode, and in 7 crystals whose lowest mode was at 20i to 73i cm⁻¹, VASP's lay within 9 cm⁻¹ of it."}, "notes": ["The values leave out spin–orbit coupling.", "The remaining notes are on the crystal's structure and ground state.", "Without spin–orbit coupling, a narrow gap in r²SCAN+rVV10 of a compound of Sb, Te, Hg or Tl can be too wide as well as too narrow.", "With spin–orbit coupling a gap in r²SCAN+rVV10 is usually too narrow, so it needn't be nearer the real one than the gap without."], "values": {"conductivity_W_per_m_K": null}, "structure": {"cell": {"a": 4.384, "b": 14.563, "c": 10.844}, "sites": [["Sr", "4c", 0, 0.2769, 0.25], ["La", "4a", 0, 0, 0], ["Au", "4c", 0, 0.5228, 0.25], ["Te", "8f", 0, 0.346, 0.5662], ["S", "4c", 0, 0.923, 0.25]], "relaxed_in": "r²SCAN+rVV10", "starting_structure": "a calculated one from the Open Quantum Materials Database"}, "ground_state": {"method": "r²SCAN+rVV10", "program": "our DFT code", "energy_above_hull_meV_per_atom": 98, "magnetic_order": "none"}, "notes_on_the_results": {"notes": ["No conductivity was calculated, since the Boltzmann equation needs every phonon to be real.", "There are imaginary modes at 4 of the 6 wavevectors that were calculated. The lowest calculated mode is 16i cm⁻¹ at Γ. It has 72% of its kinetic energy on Au and 19% on Te, and moves the atoms mostly along a. Au moves furthest. So the crystal would probably distort at 0 K, unless zero-point motion prevents it. Heat can make such a structure stable, which harmonic phonons can't show."]}, "run_times": {"this_property": ["Our DFT code, r²SCAN+rVV10 single point (12 atoms, 96 k-points): 23 s on 4 vCPUs (AMD EPYC).", "Our DFT code, r²SCAN+rVV10 single point, 54 runs: from 15 s (12 atoms, 96 k-points) to 77 s (24 atoms, 48 k-points) on 16 vCPUs, summing to 33 min.", "Our DFT code, r²SCAN DFPT permittivity and Born charges with their ground state (12 atoms, 80 k-points, 240-point k-mesh for the density and further k-points of its own for the field's response): 80 s on 16 vCPUs (AMD EPYC).", "phonopy, phonon spectrum and thermal properties from given force constants (12 atoms): 3 s on 4 vCPUs (AMD EPYC).", "phonopy, phonon density of states from given force constants (12 atoms): 2 s on 4 vCPUs (AMD EPYC).", "Together these used 9.2 vCPU-hours."]}}